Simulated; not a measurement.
{"formula": "YAgS2", "space_group": "P3m1", "property": "refractive index and optical absorption", "method": {"name": "r²SCAN by independent particles, moved to HSE06's gap, without excitons, local fields, phonons or spin–orbit coupling", "program": "dft", "known_error": "In our tests on 54 crystals with direct gaps over 1.2 eV, it missed the refractive index measured below the gap by 3% on average, while Abbe numbers were about a quarter too high, and absorption near the edge was often only half the measured."}, "notes": ["The onsets share the error of HSE06's gap. In our tests on 80 compounds of Cu or Ag, HSE06 missed the measured gap by 0.35 eV on average, and was usually too narrow.", "The remaining notes are on the crystal's structure and ground state.", "r²SCAN puts Cu's and Ag's filled d levels too high, so such a compound's gap is typically 0.6 to 1.1 eV too narrow, and can close."], "caution": "The crystal's structure or ground state is in some doubt; see the notes after the results.", "values": {"refractive_index_at_long_wavelengths": 2.45, "electronic_permittivity": 6.0, "refractive_index_at_589_nm": 2.61, "refractive_index_at_589_nm_by_polarisation": {"across c": 2.6, "along c": 2.62}, "birefringence_at_long_wavelengths": 0.016, "birefringence_at_589_nm": 0.025, "abbe_number": 12, "onset_of_direct_absorption_at_1_per_μm_eV": 3.33, "onset_above_band_gap_eV": 0.2, "onset_of_direct_absorption_at_10_per_μm_eV": 3.68, "direct_absorption_at_589_nm_per_μm": 0, "efficiency_of_an_ideal_solar_cell_0.5_μm_thick_by_direct_absorption_percent": 2.0}, "structure": {"cell": {"a": 4.033, "c": 6.634}, "sites": [["Ag", "1a", 0, 0, 0], ["Y", "1b", "1/3", "2/3", 0.4217], ["S", "1a", 0, 0, 0.6283], ["S", "1c", "2/3", "1/3", 0.1869]], "relaxed_in": "r²SCAN", "starting_structure": "a calculated one from the Open Quantum Materials Database"}, "ground_state": {"method": "r²SCAN", "program": "dft", "energy_above_hull_meV_per_atom": 8, "magnetic_order": "none"}, "notes_on_the_results": {"notes": ["Every transition is moved up by 0.57 eV, which makes the least direct gap 3.28 eV, as in HSE06. The band gap in HSE06 is 3.14 eV, and without phonons nothing is absorbed between the two.", "The transition across r²SCAN's least direct gap, at Γ, is allowed: its Kane energy 2|p|²/m is 3.53 eV, as a mean over polarisations (5.3 across c and 0.00 along c). That is summed over the 2 transitions within about 0.03 eV of the lowest.", "Some polarisation reaches 1 per μm at 3.31 eV, and at 3.40 eV all of them do, a spread of 0.09 eV. By axis, it is first reached at 3.31 eV across c and 3.40 eV along c.", "Up to 10 eV, the mean ε₂, smoothed, has peaks of 9.5 at 4.2 eV and 8.1 at 6.4 eV.", "Sunlight (AM1.5G) offers 1.2 mA/cm² above the band gap of 3.14 eV, of which a film 500 nm thick on a mirror, with no reflection at its front, absorbs 0.8 by direct transitions. With only the radiative loss of a perfect absorber with that gap, a film's efficiency would be 2.0%.", "The remaining notes are on the crystal's structure and ground state.", "The crystal lies 8 meV per atom above another structure of this formula, one built by analogy with a form of YCuS₂, in space group Pnma."]}, "run_times": {"this_property": ["HSE06 single point with band energies (4 atoms, 144 k-points, bands at 1 k-point): 16 s on 16 vCPUs (AMD EPYC).", "r²SCAN single point with independent-particle optics, 2 runs (4 atoms, 240 k-points): 8 s (1 k-point for the optics, 14 empty bands) and 83 s (24 empty bands) on 4 vCPUs (AMD EPYC).", "Together these used 10 vCPU-minutes."]}}